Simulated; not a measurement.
{"formula": "Mn2Si(P2O7)2", "space_group": "C2/c", "property": "magnetic ground state among collinear orders", "method": {"name": "r²SCAN+U (U = 1.7 eV on Mn)", "program": "dft", "known_error": "On oxides and halides with a U in our tests, it told rightly whether a magnet has a net moment or is an antiferromagnet in 158 of 184, missed measured ordered moments by 0.3 μB on average, and gave an order to 10 of 11 that really have none. Its competing phases and elements may have used one too. Put on one zero, their energies agreed within 0.13 meV per atom in nine of ten, but about one magnetic run in fifty ended in another state."}, "notes": ["The moments are spins alone, and a site's is that within a sphere whose radius is about 0.4 of its atom's shortest bond.", "A label such as O7 counts that element's sites, in the structure's order.", "In our tests on oxides of divalent Mn or Ni, the gap in r²SCAN with a U was mostly too narrow, by up to 1.8 eV."], "caution": "Some of these results are doubtful; see the notes after them.", "values": {"magnetic_order": "antiferromagnetic", "kind_of_order_is_decided_in_this_method": true, "net_moment_μB_per_formula_unit": 0.0, "site_moments_μB": {"Mn": [4.21, -4.21], "O7": [0.03, -0.03]}, "list_of_orders": [{"order": "the ground state's order (spins opposed in none of the Mn–Mn pairs at 3.43 Å, all at 3.87 Å and none at 8.46 Å)", "energy_meV_per_magnetic_atom": -2.8}, {"order": "spins opposed in none of the Mn–Mn pairs at 3.43 Å, all at 3.87 Å and all at 8.46 Å", "energy_meV_per_magnetic_atom": -2.8}, {"order": "spins opposed in all of the Mn–Mn pairs at 3.43 Å, all at 3.87 Å and all at 8.46 Å", "energy_meV_per_magnetic_atom": -2.8}, {"order": "spins opposed in all of the Mn–Mn pairs at 3.43 Å, all at 3.87 Å and none at 8.46 Å", "energy_meV_per_magnetic_atom": -2.8}, {"order": "parallel spins", "energy_meV_per_magnetic_atom": 0}]}, "structure": {"cell": {"a": 17.14, "b": 5.072, "c": 12.411, "beta": 103.35}, "sites": [["Mn", "8f", 0.2461, 0.1544, 0.1313], ["Si", "4e", 0, 0.8511, 0.25], ["P", "8f", 0.1218, 0.3583, 0.6324], ["P", "8f", 0.1338, 0.169, 0.4147], ["O", "8f", 0.0433, 0.3363, 0.6765], ["O", "8f", 0.0636, 0.037, 0.3296], ["O", "8f", 0.0914, 0.2156, 0.5153], ["O", "8f", 0.1393, 0.3591, 0.1177], ["O", "8f", 0.153, 0.426, 0.3697], ["O", "8f", 0.1891, 0.1942, 0.7014], ["O", "8f", 0.2015, 0.0238, 0.9529]], "relaxed_in": "r²SCAN+U (U = 1.7 eV on Mn)", "starting_structure": "a measured one from the Crystallography Open Database"}, "ground_state": {"method": "r²SCAN+U", "program": "dft", "energy_above_hull_meV_per_atom": 0}, "notes_on_the_results": {"notes": ["By their coarse meshes of k-points, the list's energies can be several meV off.", "Spins are parallel out to 3.43 Å, and opposed in all of the Mn–Mn pairs at 3.87 Å and in none at 5.07 Å. The spins form (001) layers 2.9 to 3.2 Å apart, two up and two down.", "This is the lowest state found from 13 collinear starts. The list's distances and energies, per Mn, are from rougher runs with fewer k-points, on the structure relaxed from parallel spins. With the full k-points, and relaxed only where that promised a gain, this state lies 2.8 meV per Mn below parallel spins. Relaxing this order promised next to no gain, so its structure is the one to which the parallel start relaxed. The list leaves out further states, from −1.7 up."]}}